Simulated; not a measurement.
{"formula": "Li2Mn2OF6", "space_group": "P-1", "property": "Bader charges", "method": {"name": "r²SCAN+U (U = 1.7 eV on Mn), with Bader's analysis of the density", "program": "our DFT code", "known_error": "In our tests on over 100 crystals, our DFT code's and VASP's mean charges of an element differed by 0.01 e in the median, and by about 0.3 e at most, in perchlorates, where our DFT code's match a calculation with all the electrons."}, "notes": ["Sites are numbered by element in the order of the structure's list, and are given only where an element's atoms differ by 0.05 e or more.", "A Bader charge is not an oxidation state: in a salt it's usually smaller, and in an alloy it also counts how the atoms share the space.", "Our own script averages the atoms' charges, and gives any maximum of the density on a bond between two like atoms of a non-metal or metalloid to those atoms.", "The remaining notes are on the crystal's structure and ground state.", "In our tests on five chlorides and bromides, the gap in r²SCAN with a U was up to 1.5 eV too narrow. We have tested no fluoride, whose gap may be several eV too narrow.", "r²SCAN+U can choose the wrong magnetic order, or give one to a crystal that really has none."], "caution": "The crystal's structure or ground state is in some doubt; see the notes after the results.", "structure": {"cell": {"a": 5.554, "b": 6.911, "c": 7.248, "alpha": 62.91, "beta": 71.89, "gamma": 79.35}, "sites": [["Li", "2i", 0.1865, 0.1082, 0.2894], ["Li", "2i", 0.2913, 0.6314, 0.5799], ["Mn", "2i", 0.1611, 0.0836, 0.7795], ["Mn", "2i", 0.2777, 0.6369, 0.093], ["O", "2i", 0.0002, 0.8192, 0.998], ["F", "2i", 0.0788, 0.3977, 0.259], ["F", "2i", 0.1875, 0.783, 0.3099], ["F", "2i", 0.2147, 0.9637, 0.5784], ["F", "2i", 0.3396, 0.3316, 0.5934], ["F", "2i", 0.4265, 0.5269, 0.8362], ["F", "2i", 0.4798, 0.8775, 0.8903]], "relaxed_in": "r²SCAN+U (U = 1.7 eV on Mn)", "starting_structure": "a calculated one from the Materials Project"}, "values": {"mean_charges_e": {"Li": 0.92, "Mn": 1.96, "O": -1.11, "F": -0.78}, "charges_of_unlike_sites_e": {"Mn1": 1.94, "Mn2": 1.99, "F1": -0.76, "F2": -0.83, "F3": -0.79, "F4": -0.76, "F5": -0.76, "F6": -0.76}, "mean_basin_volumes_Å3": {"Li": 3.0, "Mn": 7.9, "O": 12.9, "F": 13.8}}, "ground_state": {"method": "r²SCAN+U", "program": "our DFT code", "energy_above_hull_meV_per_atom": 23, "magnetic_order": "ferromagnetic", "kind_of_order_is_decided_in_this_method": false}, "notes_on_the_results": {"notes": ["The remaining notes are on the crystal's structure and ground state.", "Learned potentials relaxed some other structures of this formula and put them higher, and DFT didn't calculate them, so one may still be lower.", "The magnetic order is undecided, since the lowest states are too close to rank with confidence."]}, "run_times": {"this_property": ["Our DFT code, r²SCAN+U single point with Bader charges (22 atoms, 256 k-points, spin-polarised): 1.8 min on 16 vCPUs (Intel Xeon)."]}}